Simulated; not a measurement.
{"formula": "Sr2Zn(OH)6", "space_group": "P2_1/c", "property": "electric field gradients and quadrupole couplings", "method": {"name": "r²SCAN", "program": "dft", "known_error": "In our tests on 74 crystals, 83 quadrupole couplings of various elements lay typically 10% from the measured ones, and within 25% four times in five, though small ones can be far off."}, "notes": ["The gradients are for atoms at rest. Vzz is the tensor's principal value of largest size. A coupling is the size of eQVzz/h, for the isotope's tabulated quadrupole moment Q (Stone, IAEA, INDC(NDS)-0833, 2021). A site's number counts its element's sites in the structure's order.", "Our tests had no ²H. Where water or a CH₃, NH₃ or NH₄ group turns, a measured coupling is an average, and can be far smaller.", "The remaining notes are on the crystal's structure and ground state.", "The gap in r²SCAN is typically 20 to 30% too narrow, by our tests."], "values": {"sites": {"Sr": {"Vzz_1e21_V_per_m2": -2.74, "asymmetry": 0.77, "isotope": "87Sr", "quadrupole_coupling_size_MHz": 20.2, "highest_NQR_line_MHz": 3.2}, "Zn": {"Vzz_1e21_V_per_m2": 8.25, "asymmetry": 0.36, "Vzz_axis": "at 90° to its shortest bond (to O)", "isotope": "67Zn", "quadrupole_coupling_size_MHz": 24.3, "highest_NQR_line_MHz": 7.13}, "O1": {"Vzz_1e21_V_per_m2": 11.6, "asymmetry": 0.4, "isotope": "17O", "quadrupole_coupling_size_MHz": 7.15, "highest_NQR_line_MHz": 2.08}, "O2": {"Vzz_1e21_V_per_m2": 11.8, "asymmetry": 0.31, "isotope": "17O", "quadrupole_coupling_size_MHz": 7.33, "highest_NQR_line_MHz": 2.16}, "O3": {"Vzz_1e21_V_per_m2": 11.6, "asymmetry": 0.28, "isotope": "17O", "quadrupole_coupling_size_MHz": 7.21, "highest_NQR_line_MHz": 2.13}, "H1": {"Vzz_1e21_V_per_m2": 3.97, "asymmetry": 0.04, "isotope": "2H", "quadrupole_coupling_size_MHz": 0.274, "highest_NQR_line_MHz": 0.208}, "H2": {"Vzz_1e21_V_per_m2": 4.12, "asymmetry": 0.01, "isotope": "2H", "quadrupole_coupling_size_MHz": 0.285, "highest_NQR_line_MHz": 0.214}, "H3": {"Vzz_1e21_V_per_m2": 4.05, "asymmetry": 0.01, "isotope": "2H", "quadrupole_coupling_size_MHz": 0.28, "highest_NQR_line_MHz": 0.211}}}, "structure": {"cell": {"a": 5.716, "b": 6.184, "c": 9.849, "beta": 124.78}, "sites": [["Sr", "4e", 0.2812, 0.0753, 0.746], ["Zn", "2a", 0, 0, 0], ["O", "4e", 0.1415, 0.0314, 0.2473], ["O", "4e", 0.2172, 0.7191, 0.0484], ["O", "4e", 0.3878, 0.2107, 0.0556], ["H", "4e", 0.2906, 0.5755, 0.8093], ["H", "4e", 0.3029, 0.7177, 0.9874], ["H", "4e", 0.2868, 0.1818, 0.469]], "relaxed_in": "r²SCAN", "starting_structure": "a measured one from the Crystallography Open Database"}, "ground_state": {"method": "r²SCAN", "program": "dft", "energy_above_hull_meV_per_atom": 0, "magnetic_order": "none"}, "run_times": {"this_property": ["r²SCAN single point with electric field gradients (30 atoms, 140 k-points): 13 s on 16 vCPUs (AMD EPYC)."]}}